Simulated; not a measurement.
{"formula": "Al2O3", "space_group": "Pna2_1", "property": "point defect", "of": {"defect": "Ga on Al's site", "site": ["Al", "4a", 0.177, 0.3476, 0.2007]}, "method": {"name": "HSE06 supercell at one k-point, with the atoms held where r²SCAN left them after a search in PBEsol, and corrected for its size", "program": "VASP 6.6.1, with our DFT code for the band gap and the permittivities, and pydefect 0.10.1 for the correction", "known_error": "This sort of defect wasn't checked systematically, but donors' levels deeper than 0.1 eV were 0.3 eV from measured ones on average, and anion vacancies' 0.5 eV."}, "notes": ["An electron that might trap itself beside it wasn't sought.", "The remaining notes are on the crystal's structure and ground state.", "A real form can lie above another if it is made at high pressure or temperature. DFT can also misrank two forms, as r²SCAN puts rutile above anatase, and hcp Co above bcc.", "The gap in r²SCAN is typically 20 to 30% too narrow, by our tests."], "caution": "Some of these results are doubtful; see the notes after them.", "structure": {"cell": {"a": 4.837, "b": 8.312, "c": 8.937}, "sites": [["Al", "4a", 0.1732, 0.0305, 0], ["Al", "4a", 0.1837, 0.66, 0.0098], ["Al", "4a", 0.1861, 0.346, 0.7881], ["Al", "4a", 0.177, 0.3476, 0.2007], ["O", "4a", 0.0204, 0.8243, 0.1288], ["O", "4a", 0.0216, 0.4881, 0.6353], ["O", "4a", 0.0186, 0.1685, 0.1411], ["O", "4a", 0.1567, 0.6686, 0.3742], ["O", "4a", 0.157, 0.999, 0.4054], ["O", "4a", 0.1567, 0.3388, 0.3997]], "relaxed_in": "r²SCAN", "starting_structure": "a measured one from the Crystallography Open Database"}, "values": {"stable_charges": null, "transition_levels": null}, "ground_state": {"method": "r²SCAN", "program": "our DFT code", "energy_above_hull_meV_per_atom": 25, "magnetic_order": "none"}, "notes_on_the_results": {"notes": ["Charges from +2 to −2 were calculated, in a supercell of 80 atoms whose images lie 9.6 Å apart. There, at one mean-value k-point, away from Γ, VASP relaxed 19 defect structures with PBEsol, and then, with r²SCAN, the best at each charge that the defect held. A relaxation stops, often at its first step in the second functional, once it is predicted to gain under 4 meV more in the first or 8 meV in the second, and that gain is counted. One that runs out of steps may have up to 50 meV left. The size correction (after Kumagai and Oba) uses a static permittivity of 11.0 to 11.5 by axis. Of three sites it is on the one that is lowest at a charge of 0, by 0.05 and 0.12 eV in PBEsol. Its other charges were started only there, and on another site its levels may differ. Of the four sites that Al has, only three were calculated.", "VASP then ran HSE06 on four of the defect's structures and on the perfect cell, with the atoms held. Those are the states that were stable in r²SCAN or might become so, and the hybrid hasn't tested any other charge. The valence-band top is the perfect cell's highest level, moved by r²SCAN's step from its k-point to the true top, and the gap of 7.0 eV is HSE06's by our DFT code.", "Its levels in HSE06 aren't settled, since the study in r²SCAN, with self-interaction taken out, traps a hole on it, and the hybrid binds it less than that study does, and by under 0.6 eV if at all, on a structure from that study.", "Counting from the valence-band top, the study from r²SCAN's energies, in the same gap, has (+1/0) at 1.32 eV; (0/−2) at 6.56 eV. That study's energy at a charge of +1 isn't plain r²SCAN's, whose self-interaction tends to spread a carrier. The trapped hole's energy is taken from its orbital, as calculated in the same structure without that carrier. Not all of that study's levels are settled.", "These further numbers aren't settled. By HSE06's own states, at +1, 0, −1 and −2, (+1/0) lies 0.44 eV above the valence-band top, and (0/−2) lies 0.47 eV below the conduction-band bottom.", "The remaining notes are on the crystal's structure and ground state.", "The crystal lies 25 meV per atom above another structure of this formula, a measured one (COD 2300448) in space group R-3c."]}, "run_times": {"this_property": ["Our DFT code, r²SCAN single point (40 atoms, 24 k-points): 17 s on 4 vCPUs (AMD EPYC).", "Our DFT code, HSE06 single point (40 atoms, 16 k-points): 67 s on 16 vCPUs (AMD EPYC).", "Our DFT code, r²SCAN single point with band energies (40 atoms, 54 k-points, bands at 4 k-points): 10 s on 16 vCPUs (AMD EPYC).", "Our DFT code, r²SCAN DFPT Γ-point phonons, permittivity and Born charges with their ground state (40 atoms, 24 k-points, further k-points of its own for the field's response): 94 s on 16 vCPUs (AMD EPYC).", "pydefect, finite-size charge corrections, 25 runs: 1 to 5 s each on 4 vCPUs, summing to 57 s.", "Its runs, timed or not, include those on the perfect crystal, and the semilocal search for the defect's structures."]}}